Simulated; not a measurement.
{"series": "The residual resistivity of metals with Ag on sites of the host, about 12 for each 100 of all the crystal's sites", "what_changes": "the host", "about": "These values are gathered from the members' own records, and the series may have further members that aren't given here. A pair of members is compared in the methods that have both. The methods disagree on it if two put it in opposite orders, each by more than any stated margin, and it's otherwise too close to tell if one is within that margin. Signs are counted likewise. A percentage is null where the mean size is within the margin. Agreement between methods doesn't show that they're right.", "quantities": [{"quantity": "the residual resistivity, in µΩ·cm", "methods_and_checks": ["The Kubo–Greenwood formula on plane-wave DFT in VASP, with our own extrapolation from an added scattering rate η to none, in three random supercells of about 200 sites, with their atoms at rest after relaxations by a learned potential and then PBEsol. The cells' scatter leaves a value unsure by several per cent or more, in all the methods alike, so close members' order is unsure. We didn't calculate whether a crystal would hold so much disorder. We compared about 680 of our results with about 3 defects for each 100 sites, in PBEsol, with the dilute limit by another method and program, which they needn't match exactly. In hosts with ample carriers, about 530 defects with no spin gave a median of 0.99 times that limit, with four fifths between 0.78 and 1.22 times, and all between 0.3 and 2.5. Another 70 weak scatterers, whose limit is under 5 µΩ·cm, gave 0.8 to 2.3 times, and 34 that were run with spin 0.2 to 1.9. In semimetals and other hosts with few carriers, 46 gave 0.1 to 3.3 times. That leaves out the cases that we call unresolved and ten whose guests lay in another place, and no larger amount was compared. The functionals share these errors, so their spread is no bound on them. This method narrowly passed its lab check on crystals. r²SCAN (or PBEsol, for three with moments) was off by a factor of 1.32 on average, where our limit for passing is 1.35, against the measured residual resistivities of 21 crystals with 2 to 26% of vacancies or solutes. It gave 0.6 to 1.3 times the measured value, but 3.5 times for one nitride whose perfect crystal is unstable. It put in the right order all ten pairs that differ only in amount, and whose measured values differ by over 20%. None had interstitials or exchanged atoms, and none was of NiAl, TiN, Ru, Mo, Rh or Ir."], "members": [{"member": "Cu (fcc), with 12.0 for each 100 of all its sites", "r²SCAN": 0.9, "PBEsol": 0.93, "LDA": 0.95}, {"member": "Al (fcc), with 12.0 for each 100 of all its sites", "r²SCAN": 10.9, "PBEsol": 9.9, "LDA": 9.6}, {"member": "Ir (fcc), with 12.0 for each 100 of all its sites", "r²SCAN": 38.6, "PBEsol": 37.2, "LDA": 36.6}, {"member": "Mo (bcc), with 12.0 for each 100 of all its sites", "r²SCAN": 63.5, "PBEsol": 63.5, "LDA": 63.1}, {"member": "Rh (fcc), with 12.0 for each 100 of all its sites", "r²SCAN": 26.0, "PBEsol": 25.1, "LDA": 24.9}, {"member": "Ru (hcp), with 12.0 for each 100 of all its sites", "r²SCAN": 48.6, "PBEsol": 49.0, "LDA": 48.2}, {"member": "Ta (bcc), with 12.0 for each 100 of all its sites", "r²SCAN": 60.4, "PBEsol": 57.9, "LDA": 56.1}, {"member": "W (bcc), with 12.0 for each 100 of all its sites", "note": "Spin–orbit coupling, which these values lack, raised the resistivity of a lone defect of their sort by 15% in our other runs.", "r²SCAN": 76.5, "PBEsol": 74.1, "LDA": 71.2}], "agreement": {"margin": 2.0, "all methods": {"on_each_member's_sign": {"agree": 7, "disagree": 0, "too_close_to_tell": 1}, "on_each_pair's_order": {"agree": 28, "disagree": 0}}, "PBEsol against r²SCAN": {"on_each_member's_sign": {"agree": 7, "disagree": 0, "too_close_to_tell": 1}, "on_each_pair's_order": {"agree": 28, "disagree": 0}, "mean_difference": -0.971, "mean_absolute_difference_as_percent_of_the_mean_size": 2.7, "mean_absolute_difference_in_changes_between_members_as_percent_of_their_mean_size": 4.1}, "LDA against r²SCAN": {"on_each_member's_sign": {"agree": 7, "disagree": 0, "too_close_to_tell": 1}, "on_each_pair's_order": {"agree": 28, "disagree": 0}, "mean_difference": -1.84, "mean_absolute_difference_as_percent_of_the_mean_size": 4.6, "mean_absolute_difference_in_changes_between_members_as_percent_of_their_mean_size": 6.8}}}]}